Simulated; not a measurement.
{"material": "NiAl(110) on B-ended Mo₂B(001) (CuAl₂ structure)", "family": "metal films on borides", "design": {"metal": "NiAl(110)", "substrate": "Mo2B(001):B"}, "interface": "NiAl(110) on B-ended Mo₂B(001) (CuAl₂ structure)", "metal_structure": "caesium chloride", "model": "A clean film on a clean face, at 0 K. It is strained to a common cell with at least six of its atoms to a layer, and never to a smaller one or a multiple of that, even where the two lattices match, so it usually meets the face at many different sites. The work of adhesion is the work to part them, or twice the metal's surface energy if that is less. The contact angle follows from it by the Young–Dupré equation.", "method": "r²SCAN+rVV10 with PAW at 450 eV, in the DFT code. The learned potential PET-MAD searched for the face's reconstruction and the film's placing, and DFT relaxed the lowest that it found, with the ceramic's lower half held and the film's outer layers rigid. There is no dipole correction. Each material's crystal and surface energy, and an insulator's band edges, were calculated once beforehand, and aren't among this design's timed runs.", "check_against_measurements": {"summary": "The work of adhesion was compared with published wetting, mostly read at second hand (Samsonov 1973, Passerone 2006 and 2007, and others). Nearly all is of liquid drops, whose works were divided by 0.78, the median ratio of the liquids' measured tensions to the calculated surface energies. On 18 pairs, changes were 1.21 J/m² off, against 1.36 for predicting none. All 18 were calculated to wet fully, though 13 were measured at over 90°, perhaps on oxidised faces. Each value is then twice the metal's surface energy, whatever the substrate. With one disputed pair, Cu on TiB₂, the method is no better than predicting no change. The height is unchecked. Those pairs are all on TiB₂, ZrB₂ and HfB₂, so the other borides are unchecked, as are films of Sb, Bi and compounds.", "properties": {"work of adhesion": {"bar": "missed, with an error in a change of 1.21 J/m² where at most 0.45 was allowed, and 55% of signs right where 80% were needed", "least_change_taken_as_resolved": "1.3 J/m²"}}}, "warnings": ["This face's ending names its highest atoms, or an ionic crystal's highest cation, which needn't make up its whole outer plane.", "The film is perfectly ordered, and none of its elements is let gather at a face. Its contact angle is only formal."], "work_of_adhesion_J_per_m2": 3.69, "work_to_part_J_per_m2": 3.69, "work_to_part_before_sides_relax_J_per_m2": 4.22, "work_to_part_by_PET_MAD_J_per_m2": 3.11, "contact_angle_degrees": 32, "metal_surface_energy_J_per_m2": 2.0, "ceramic_surface_energy_mean_of_both_faces_J_per_m2": 3.36, "first_layer_above_highest_ceramic_atom_angstrom": 1.57, "first_layer_to_nearest_ceramic_atom": {"Al–Mo": {"least_angstrom": 2.63, "mean_angstrom": 2.67}, "Al–B": {"least_angstrom": 2.2, "mean_angstrom": 2.28}, "Ni–Mo": {"least_angstrom": 2.6, "mean_angstrom": 2.72}, "Ni–B": {"least_angstrom": 1.94, "mean_angstrom": 2.21}}, "in_the_top_angstrom_of_a_cell_of_the_bare_face": "2 B and 4 Mo", "area_angstrom2": 91.7, "film_principal_strains": [0.0264, -0.0323], "angle_as_laid_between_film_shortest_in_plane_bond_and_face_shortest_repeat_degrees": 33.7, "k_mesh": [5, 2, 1], "crystals": ["Mo₂B is indexed in I4/mcm, with a = 5.530 Å, c = 4.740 Å, as DFT relaxed it. It started from the Crystallography Open Database's entry 1511240, which PET-MAD relaxed first.", "NiAl is indexed in Pm-3m, with a = 2.857 Å, as DFT relaxed it. It started from the Crystallography Open Database's entry 9008802, which PET-MAD relaxed first."], "structure_relaxed_by_PET_MAD": {"cell_angstrom": [[5.53, 0.0, 0.0], [0.0, 16.59, 0.0], [0.0, 0.0, 26.562]], "elements": ["Mo", "Mo", "Mo", "Mo", "Mo", "Mo", "Mo", "Mo", "Mo", "Mo", "Mo", "Mo", "B", "B", "B", "B", "B", "B", "Mo", "Mo", "Mo", "Mo", "Mo", "Mo", "Mo", "Mo", "Mo", "Mo", "Mo", "Mo", "B", "B", "B", "B", "B", "B", "Mo", "Mo", "Mo", "Mo", "Mo", "Mo", "Mo", "Mo", "Mo", "Mo", "Mo", "Mo", "B", "B", "B", "B", "B", "B", "Mo", "Mo", "Mo", "Mo", "Mo", "Mo", "Mo", "Mo", "Mo", "Mo", "Mo", "Mo", "B", "B", "B", "B", "B", "B", "Al", "Al", "Al", "Al", "Al", "Al", "Al", "Al", "Ni", "Ni", "Ni", "Ni", "Ni", "Ni", "Ni", "Ni", "Al", "Al", "Al", "Al", "Al", "Al", "Al", "Al", "Ni", "Ni", "Ni", "Ni", "Ni", "Ni", "Ni", "Ni", "Al", "Al", "Al", "Al", "Al", "Al", "Al", "Al", "Ni", "Ni", "Ni", "Ni", "Ni", "Ni", "Ni", "Ni", "Al", "Al", "Al", "Al", "Al", "Al", "Al", "Al", "Ni", "Ni", "Ni", "Ni", "Ni", "Ni", "Ni", "Ni"], "positions_angstrom": [[3.636, 0.998, 5.507], [3.636, 6.528, 5.507], [3.636, 12.058, 5.507], [0.992, 1.898, 5.504], [0.992, 7.428, 5.504], [0.992, 12.958, 5.504], [1.894, 4.54, 5.502], [1.894, 10.07, 5.502], [1.894, 15.6, 5.502], [4.539, 3.633, 5.5], [4.539, 9.163, 5.5], [4.539, 14.693, 5.5], [2.765, 2.768, 6.698], [2.765, 8.298, 6.698], [2.765, 13.829, 6.698], [5.53, 16.589, 6.406], [5.53, 5.529, 6.406], [5.53, 11.059, 6.406], [0.936, 3.733, 7.783], [0.936, 9.263, 7.783], [0.936, 14.793, 7.783], [3.732, 4.594, 7.783], [3.732, 10.124, 7.783], [3.732, 15.654, 7.783], [4.595, 1.799, 7.784], [4.595, 7.329, 7.784], [4.595, 12.859, 7.784], [1.799, 0.935, 7.784], [1.799, 6.465, 7.784], [1.799, 11.995, 7.784], [2.765, 2.765, 8.983], [2.765, 8.295, 8.983], [2.765, 13.825, 8.983], [0.0, 0.0, 8.982], [0.0, 5.53, 8.982], [0.0, 11.06, 8.982], [3.684, 0.963, 10.197], [3.714, 6.454, 10.166], [3.697, 11.989, 10.21], [0.938, 1.842, 10.211], [0.954, 7.378, 10.168], [0.926, 12.867, 10.2], [1.845, 4.565, 10.201], [1.832, 10.131, 10.212], [1.813, 15.665, 10.169], [4.592, 3.688, 10.209], [4.605, 9.255, 10.198], [4.575, 14.745, 10.167], [-0.047, -0.006, 11.39], [0.046, 5.533, 11.385], [-0.001, 11.058, 11.504], [2.764, 2.764, 11.51], [2.813, 8.288, 11.401], [2.719, 13.829, 11.4], [0.958, 3.734, 12.585], [1.063, 9.232, 12.603], [0.771, 14.683, 12.434], [3.831, 4.591, 12.604], [3.726, 10.09, 12.586], [3.537, 15.732, 12.436], [4.569, 1.794, 12.584], [4.756, 7.433, 12.434], [4.465, 12.886, 12.603], [1.7, 0.936, 12.602], [1.991, 6.386, 12.432], [1.805, 12.026, 12.585], [2.764, 2.764, 13.381], [2.882, 8.163, 13.299], [2.648, 13.951, 13.299], [-0.118, -0.129, 13.3], [0.117, 5.659, 13.302], [-0.0, 11.06, 13.38], [6.865, 19.231, 15.017], [7.115, 15.401, 14.825], [6.961, 10.935, 15.016], [6.715, 23.695, 14.827], [9.728, 19.475, 15.015], [9.88, 15.01, 14.827], [9.63, 11.18, 15.016], [9.479, 23.306, 14.828], [8.036, 21.337, 14.84], [8.557, 17.369, 14.842], [8.31, 13.1, 15.058], [8.282, 9.015, 15.058], [5.519, 21.396, 15.06], [5.546, 17.311, 15.059], [5.794, 13.043, 14.842], [5.271, 9.072, 14.844], [6.892, 21.436, 17.027], [6.984, 17.266, 16.992], [6.936, 13.14, 17.027], [6.845, 8.972, 16.993], [9.61, 21.438, 16.993], [9.702, 17.268, 17.027], [9.749, 13.142, 16.992], [9.657, 8.972, 17.027], [8.298, 19.352, 17.019], [8.369, 15.18, 16.914], [8.297, 11.057, 17.026], [8.226, 23.525, 16.916], [5.532, 19.352, 17.026], [5.604, 15.228, 16.915], [5.532, 11.056, 17.019], [5.461, 23.475, 16.915], [6.914, 19.353, 19.042], [6.914, 15.205, 19.042], [6.914, 11.058, 19.042], [6.914, 23.5, 19.042], [9.68, 19.353, 19.042], [9.68, 15.205, 19.042], [9.68, 11.058, 19.042], [9.68, 23.5, 19.042], [8.297, 21.426, 19.042], [8.297, 17.279, 19.042], [8.297, 13.131, 19.042], [8.297, 8.984, 19.042], [5.532, 21.426, 19.042], [5.532, 17.279, 19.042], [5.532, 13.131, 19.042], [5.532, 8.984, 19.042], [6.914, 21.426, 21.062], [6.914, 17.279, 21.062], [6.914, 13.131, 21.062], [6.914, 8.984, 21.062], [9.68, 21.426, 21.062], [9.68, 17.279, 21.062], [9.68, 13.131, 21.062], [9.68, 8.984, 21.062], [8.297, 19.353, 21.062], [8.297, 15.205, 21.062], [8.297, 11.058, 21.062], [8.297, 23.5, 21.062], [5.532, 19.353, 21.062], [5.532, 15.205, 21.062], [5.532, 11.058, 21.062], [5.532, 23.5, 21.062]]}, "structure_relaxed_by_DFT": {"cell_angstrom": [[5.53, 0.0, 0.0], [0.0, 16.59, 0.0], [0.0, 0.0, 26.562]], "elements": ["Mo", "Mo", "Mo", "Mo", "Mo", "Mo", "Mo", "Mo", "Mo", "Mo", "Mo", "Mo", "B", "B", "B", "B", "B", "B", "Mo", "Mo", "Mo", "Mo", "Mo", "Mo", "Mo", "Mo", "Mo", "Mo", "Mo", "Mo", "B", "B", "B", "B", "B", "B", "Mo", "Mo", "Mo", "Mo", "Mo", "Mo", "Mo", "Mo", "Mo", "Mo", "Mo", "Mo", "B", "B", "B", "B", "B", "B", "Mo", "Mo", "Mo", "Mo", "Mo", "Mo", "Mo", "Mo", "Mo", "Mo", "Mo", "Mo", "B", "B", "B", "B", "B", "B", "Al", "Al", "Al", "Al", "Al", "Al", "Al", "Al", "Ni", "Ni", "Ni", "Ni", "Ni", "Ni", "Ni", "Ni", "Al", "Al", "Al", "Al", "Al", "Al", "Al", "Al", "Ni", "Ni", "Ni", "Ni", "Ni", "Ni", "Ni", "Ni", "Al", "Al", "Al", "Al", "Al", "Al", "Al", "Al", "Ni", "Ni", "Ni", "Ni", "Ni", "Ni", "Ni", "Ni", "Al", "Al", "Al", "Al", "Al", "Al", "Al", "Al", "Ni", "Ni", "Ni", "Ni", "Ni", "Ni", "Ni", "Ni"], "positions_angstrom": [[3.636, 0.998, 5.507], [3.636, 6.528, 5.507], [3.636, 12.058, 5.507], [0.992, 1.898, 5.504], [0.992, 7.428, 5.504], [0.992, 12.958, 5.504], [1.894, 4.54, 5.502], [1.894, 10.07, 5.502], [1.894, 15.6, 5.502], [4.539, 3.633, 5.5], [4.539, 9.163, 5.5], [4.539, 14.693, 5.5], [2.765, 2.768, 6.698], [2.765, 8.298, 6.698], [2.765, 13.829, 6.698], [5.53, 16.589, 6.406], [5.53, 5.529, 6.406], [5.53, 11.059, 6.406], [0.936, 3.733, 7.783], [0.936, 9.263, 7.783], [0.936, 14.793, 7.783], [3.732, 4.594, 7.783], [3.732, 10.124, 7.783], [3.732, 15.654, 7.783], [4.595, 1.799, 7.784], [4.595, 7.329, 7.784], [4.595, 12.859, 7.784], [1.799, 0.935, 7.784], [1.799, 6.465, 7.784], [1.799, 11.995, 7.784], [2.765, 2.765, 8.983], [2.765, 8.295, 8.983], [2.765, 13.825, 8.983], [0.0, 0.0, 8.982], [0.0, 5.53, 8.982], [0.0, 11.06, 8.982], [3.694, 0.958, 10.172], [3.723, 6.457, 10.144], [3.704, 11.999, 10.196], [0.939, 1.825, 10.194], [0.96, 7.371, 10.145], [0.931, 12.87, 10.173], [1.838, 4.572, 10.172], [1.828, 10.122, 10.196], [1.808, 15.663, 10.143], [4.592, 3.705, 10.193], [4.6, 9.251, 10.173], [4.572, 14.75, 10.144], [-0.047, -0.016, 11.359], [0.05, 5.546, 11.357], [0.001, 11.06, 11.463], [2.767, 2.766, 11.469], [2.815, 8.28, 11.369], [2.718, 13.841, 11.37], [0.958, 3.744, 12.58], [1.07, 9.241, 12.583], [0.774, 14.677, 12.431], [3.833, 4.582, 12.58], [3.721, 10.081, 12.58], [3.537, 15.738, 12.431], [4.575, 1.787, 12.579], [4.759, 7.444, 12.43], [4.463, 12.88, 12.583], [1.7, 0.95, 12.581], [1.996, 6.383, 12.431], [1.812, 12.04, 12.58], [2.767, 2.766, 13.359], [2.881, 8.157, 13.314], [2.652, 13.964, 13.314], [-0.111, -0.137, 13.31], [0.114, 5.668, 13.311], [0.001, 11.061, 13.359], [6.875, 19.249, 15.029], [7.088, 15.377, 14.848], [6.954, 10.953, 15.029], [6.74, 23.673, 14.846], [9.719, 19.46, 15.029], [9.854, 15.037, 14.846], [9.64, 11.166, 15.03], [9.506, 23.334, 14.848], [8.055, 21.351, 14.819], [8.54, 17.358, 14.819], [8.306, 13.077, 15.038], [8.288, 9.043, 15.038], [5.523, 21.372, 15.036], [5.541, 17.338, 15.036], [5.774, 13.055, 14.822], [5.291, 9.065, 14.823], [6.897, 21.442, 17.003], [6.98, 17.266, 16.972], [6.932, 13.147, 17.005], [6.848, 8.971, 16.973], [9.613, 21.441, 16.972], [9.697, 17.265, 17.003], [9.746, 13.146, 16.972], [9.662, 8.97, 17.005], [8.297, 19.353, 17.011], [8.361, 15.172, 16.908], [8.297, 11.059, 17.023], [8.233, 23.535, 16.909], [5.532, 19.354, 17.022], [5.595, 15.24, 16.907], [5.532, 11.058, 17.012], [5.468, 23.468, 16.908], [6.914, 19.353, 19.023], [6.914, 15.206, 19.023], [6.914, 11.058, 19.023], [6.914, 23.501, 19.023], [9.679, 19.353, 19.023], [9.679, 15.206, 19.023], [9.679, 11.058, 19.023], [9.679, 23.501, 19.023], [8.297, 21.427, 19.023], [8.297, 17.279, 19.023], [8.297, 13.132, 19.023], [8.297, 8.984, 19.023], [5.532, 21.427, 19.023], [5.532, 17.279, 19.023], [5.532, 13.132, 19.023], [5.532, 8.984, 19.023], [6.914, 21.427, 21.044], [6.914, 17.279, 21.044], [6.914, 13.132, 21.044], [6.914, 8.984, 21.044], [9.679, 21.427, 21.044], [9.679, 17.279, 21.044], [9.679, 13.132, 21.044], [9.679, 8.984, 21.044], [8.297, 19.353, 21.044], [8.297, 15.206, 21.044], [8.297, 11.058, 21.044], [8.297, 23.501, 21.044], [5.532, 19.353, 21.044], [5.532, 15.206, 21.044], [5.532, 11.058, 21.044], [5.532, 23.501, 21.044]]}, "run_times": ["search of a film's placings with PET-MAD (136 atoms): 96 s on 16 vCPUs (AMD EPYC).", "r²SCAN+rVV10 relaxation of a slab, 5 runs (64 to 136 atoms): 57 to 241 s each on 16 vCPUs (AMD EPYC)."]}